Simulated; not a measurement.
{"formula": "Sr2BiIrO6", "space_group": "R-3", "property": "surface energy and band edges", "of": {"face": "(1 1 -2 0)", "termination": "O, with O at 0.31 Å and O at 0.89 Å beneath it as cut"}, "method": {"name": "r²SCAN on a slab, with HSE06 for the band edges that are marked so", "program": "dft", "known_error": "Magnets with a gap are untested, and on ten faces of other crystals ionisation energies were on average 0.8 eV too low in r²SCAN and 0.4 eV off in HSE06, and up to 1.7 and 1.1 too low."}, "notes": ["The slab was started in the crystal's magnetic order, and no other was tried at the face.", "The moments are sizes, for each element's outermost atoms, however deep those lie. Each is within a sphere whose radius is about 0.4 of its atom's shortest bond, so a change in that bond at the face changes the value by that alone.", "The cut breaks 12.6 Sr–O (2.50 to 3.11 Å), 4.2 Bi–O (2.30 Å) and 4.2 Ir–O (1.98 Å) bonds per nm², for the two new faces together.", "The slab's atoms weren't shaken in DFT, so any distortion that orders the orbitals at the face may have been missed. In our tests with a U on six faces whose ions have a choice of orbitals, shaking lowered two surface energies, by 12 and 23%.", "The slab is bare and stoichiometric. A learned potential (PET-OMat) chose its cut and starting positions, from which r²SCAN relaxed it, with its middle held. A reconstruction may have been missed.", "The remaining notes are on the crystal's structure and ground state.", "With spin–orbit coupling a gap in r²SCAN is usually too narrow, so it needn't be nearer the real one than the gap without.", "The magnetic orders were compared without spin–orbit coupling, which is strong on Ir, and can change which is lowest.", "r²SCAN can choose the wrong magnetic order, or give one to a crystal that really has none."], "caution": "Some of these results are doubtful; see the notes after them.", "values": {"surface_energy_J_per_m2": 0.7, "ionisation_energy_eV": 4.51, "electron_affinity_eV": 4.34, "ionisation_energy_hse06_eV": 5.29, "electron_affinity_hse06_eV": 4.01, "gap_at_face_eV": 0.17, "tensile_surface_stress_averaged_over_directions_N_per_m": 0.4, "outer_atoms_move_out_from_slab_middle_A": {"O": -0.51}, "moment_within_spheres_of_topmost_atoms_μB": {"Ir": 0.72}, "their_moment_within_spheres_in_the_crystal_μB": {"Ir": 0.81}}, "structure": {"cell": {"a": 5.995, "c": 13.779}, "sites": [["Sr", "6c", 0, 0, 0.2599], ["Bi", "3a", 0, 0, 0], ["Ir", "3b", 0, 0, 0.5], ["O", "18f", 0.0343, 0.432, 0.2475]], "relaxed_in": "r²SCAN", "starting_structure": "a calculated one, made by putting other elements into a structure from the Materials Project or the Crystallography Open Database and relaxing it with the learned potential PET-OMat", "slab": {"atoms": 120, "thickness_A": 18.0, "surface_cell": {"a": 9.82, "b": 10.38, "gamma": 110.6}}}, "ground_state": {"method": "r²SCAN", "program": "dft", "energy_above_hull_meV_per_atom": 52, "magnetic_order": "antiferromagnetic"}, "notes_on_the_results": {"notes": ["The values leave out spin–orbit coupling, which takes the crystal's gap from 0.17 to 0.00 eV, and can move both band edges. If it inverts the bands, the real face may have states that cross the gap.", "The remaining notes are on the crystal's structure and ground state.", "Without a U, the gap in r²SCAN of a compound with moments on an open d shell can be several times too narrow."]}, "run_times": {"this_property": ["The learned potential PET-OMat, first guess at the structure, which DFT may not use (20 atoms): 8 s on 4 vCPUs (Intel Xeon).", "The learned potential PET-OMat, screening and relaxations of candidate slabs, 4 runs: from 2.1 min (at most 96 atoms, 1 face) to 15 min (at most 200 atoms, 7 faces) on 16 vCPUs (Intel Xeon), summing to 24 min.", "r²SCAN relaxation in a fixed cell, 6 runs (spin-polarised, cell with vacuum): from 1.9 min (60 atoms, 12 k-points, 7 steps) to 16 min (120 atoms, 12 k-points, 10 steps) on 16 vCPUs, summing to 41 min.", "r²SCAN single point, 11 runs (spin-polarised): from 17 s (20 atoms, 108 k-points) to 6.3 min (120 atoms, 15 k-points, cell with vacuum) on 16 vCPUs (AMD EPYC), summing to 21 min.", "r²SCAN single point with band energies, 4 runs (spin-polarised): from 8 s (20 atoms, 81 k-points, bands at 1 k-point) to 11 min (120 atoms, 15 k-points, bands at 22 k-points, cell with vacuum) on 16 vCPUs (AMD EPYC), summing to 20 min.", "r²SCAN single point with band energies (20 atoms, 32 k-points, bands at 1 k-point, spin-polarised): 11 s on 4 vCPUs (AMD EPYC).", "HSE06 single point with band energies (20 atoms, 32 k-points, bands at 3 k-points, spin-polarised): 59 s on 16 vCPUs (AMD EPYC).", "HSE06 single point, 2 runs (80 atoms, spin-polarised, cell with vacuum): 7.1 min (4 k-points) and 16 min (6 k-points) on 16 vCPUs (AMD EPYC).", "Together these used 35 vCPU-hours.", "These runs were for 3 cuts of its faces together."]}}